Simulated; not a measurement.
{"formula": "C14H21BrO3", "space_group": "P2_1", "property": "relaxed structure and formation energy", "method": {"name": "r²SCAN+rVV10", "program": "dft", "known_error": "On molecular and organic crystals with hydrogen in our tests, none with a Hubbard U, it put 14 formation energies 0.1 eV per atom below their measured enthalpies, and made volumes 5% too small, on average. Its competing phases and elements may have used any of our builds. Put on one zero, their energies agreed within 0.13 meV per atom in nine of ten, but about one magnetic run in fifty ended in another state."}, "notes": ["The hull is built from a list of measured and predicted phases of these elements, in the same method. Most of those were relaxed by a learned potential and then loosely by DFT, which in a few left the potential's cell as it was.", "The formation energy leaves out zero-point energy, which matters with so much hydrogen.", "The cohesive energy is relative to free atoms, and not to free molecules.", "An organic compound can lie far above the hull and still keep, since its bonds change only over high barriers.", "The groups are judged by their atoms' distances, and leave out bonds to metals.", "A label such as C1 counts that element's sites, in the structure's order.", "The formation energy is relative to graphite, H₂ molecules, O₂ molecules and solid Br₂.", "Our list of phases has no other structure of this formula, so none was compared.", "In a crystal of molecules, the gap in r²SCAN+rVV10 was typically 35 to 45% narrower than by G₀W₀ in our tests."], "values": {"formation_energy_eV_per_atom": -0.178, "energy_above_hull_meV_per_atom": 213, "cohesive_energy_eV_per_atom": 4.46, "band_gap_eV": 4.46, "gap_is_direct": false, "least_direct_gap_eV": 4.49, "density_g_per_cm3": 1.72, "volume_Å3_per_atom": 7.87, "magnetic_order": "none", "covalent_groups_of_non_metals_per_formula_unit": {"C14H21BrO3": 1}, "dimensions_of_bonding": 0, "is_polar": true, "nearest_neighbours_Å": {"H–O": 0.97, "C–H": 1.09, "C–O": 1.41, "C–C": 1.52, "C–Br": 2.01}, "neighbours": {"C1, C4 and C5": "1 H at 1.09 to 1.10 Å and 3 C at 1.52 to 1.54 Å", "C2, C3, C6, C7, C8 and C10": "2 H at 1.09 to 1.10 Å (104 to 107° apart) and 2 C at 1.52 to 1.57 Å (C–C–C 109 to 122°)", "C9": "1 O at 1.45 Å and 3 C (2 at 1.54 and 1 at 1.57 Å)", "C11": "4 C (1 at 1.54, 1 at 1.55 and 2 at 1.57 Å)", "C12": "1 H at 1.09 Å, 2 C at 1.53 and 1.55 Å (C–C–C 112°) and 1 Br at 2.01 Å", "C13 and C14": "2 H at 1.09 Å (108 to 109° apart), 1 O at 1.41 to 1.42 Å and 1 C at 1.53 to 1.54 Å (O–C–C 111 to 112°)", "H1, H2, H3, H4, H5, H6, H7, H8, H9, H10, H11, H12, H13, H14, H15, H16, H18, H19, H20 and H21": "1 C at 1.09 to 1.10 Å", "H17": "1 O at 0.97 Å, facing 1 Br at 2.29 Å (O–H···Br 144°)", "O1": "1 H at 0.97 Å and 1 C at 1.45 Å", "O2 and O3": "1 C at 1.41 to 1.42 Å and 1 O at 1.46 Å (C–O–O 107°)", "Br": "1 C at 2.01 Å"}, "lowest_mixture_of_other_formulas": [{"formula": "CH4", "space_group": "I-43m", "share_of_atoms": 0.449, "formation_energy_eV_per_atom": -0.258, "structure_is_from": "the Materials Project"}, {"formula": "(H3O)Br·2H2O", "space_group": "Cc", "share_of_atoms": 0.282, "formation_energy_eV_per_atom": -0.978, "structure_is_from": "the Materials Project"}, {"formula": "C", "share_of_atoms": 0.269}], "energy_above_that_mixture_meV_per_atom": 213}, "structure": {"cell": {"a": 8.458, "b": 6.486, "c": 11.631, "beta": 105.72}, "sites": [["C", "2a", 0.0061, 0, 0.1957], ["C", "2a", -0.0015, 0.6777, 0.8906], ["C", "2a", 0.0471, 0.4231, 0.284], ["C", "2a", 0.0674, 0.2385, 0.3688], ["C", "2a", 0.0544, 0.8784, 0.8446], ["C", "2a", 0.0919, 0.6808, 0.601], ["C", "2a", 0.1293, 0.0507, 0.3145], ["C", "2a", 0.162, 0.4533, 0.7842], ["C", "2a", 0.2305, 0.6049, 0.7073], ["C", "2a", 0.2426, 0.8864, 0.8697], ["C", "2a", 0.3339, 0.7833, 0.7841], ["C", "2a", 0.3825, 0.9647, 0.7144], ["C", "2a", 0.4844, 0.6001, 0.2059], ["C", "2a", 0.4959, 0.6914, 0.8613], ["H", "2a", 0.0048, 0.0539, 0.6788], ["H", "2a", 0.0272, 1.0027, 0.8999], ["H", "2a", 0.0449, 0.8599, 0.1579], ["H", "2a", 0.0664, 0.5527, 0.5374], ["H", "2a", 0.082, 0.6415, 0.978], ["H", "2a", 0.1243, 0.1993, 0.097], ["H", "2a", 0.135, 0.8083, 0.5558], ["H", "2a", 0.1444, 0.9194, 0.3757], ["H", "2a", 0.1579, 0.2801, 0.4526], ["H", "2a", 0.1696, 0.471, 0.2802], ["H", "2a", 0.1505, 0.3082, 0.7349], ["H", "2a", 0.25, 0.0835, 0.3011], ["H", "2a", 0.252, 0.4268, 0.87], ["H", "2a", 0.2772, 0.0485, 0.8801], ["H", "2a", 0.2779, 0.06, 0.6698], ["H", "2a", 0.2937, 0.8197, 0.9587], ["H", "2a", 0.3819, 0.5576, 0.6079], ["H", "2a", 0.4313, 0.1214, 0.1928], ["H", "2a", 0.4343, 0.7071, 0.2593], ["H", "2a", 0.465, 0.1911, 0.8551], ["H", "2a", 0.4732, 0.5771, 0.9239], ["O", "2a", 0.3385, 0.4747, 0.6617], ["O", "2a", 0.3479, 0.4838, 0.1408], ["O", "2a", 0.4077, 0.3443, 0.0635], ["Br", "2a", 0.4727, 0.8801, 0.5784]], "relaxed_in": "r²SCAN+rVV10", "before_relaxation": {"source": "a measured one from the Crystallography Open Database", "space_group": "P2_1", "cell": {"a": 8.62, "b": 6.637, "c": 11.717, "beta": 105.43}, "sites": [["C", "2a", 0.001, 0, 0.1937], ["C", "2a", 0.0052, 0.6733, 0.8913], ["C", "2a", 0.0395, 0.4121, 0.2823], ["C", "2a", 0.0598, 0.2304, 0.3661], ["C", "2a", 0.06, 0.8678, 0.8452], ["C", "2a", 0.0953, 0.6721, 0.6036], ["C", "2a", 0.1215, 0.0491, 0.3115], ["C", "2a", 0.1636, 0.4522, 0.7856], ["C", "2a", 0.2312, 0.5983, 0.7087], ["C", "2a", 0.2443, 0.8764, 0.8682], ["C", "2a", 0.3334, 0.7738, 0.7833], ["C", "2a", 0.3807, 0.9482, 0.7122], ["C", "2a", 0.488, 0.5824, 0.2095], ["C", "2a", 0.4916, 0.6837, 0.8594], ["H", "2a", 0.0126, 0.0213, 0.6855], ["H", "2a", 0.0324, 0.9765, 0.8943], ["H", "2a", 0.0392, 0.8787, 0.1601], ["H", "2a", 0.0709, 0.5655, 0.5436], ["H", "2a", 0.0795, 0.6397, 0.9679], ["H", "2a", 0.1019, 0.1934, 0.0965], ["H", "2a", 0.1341, 0.7891, 0.5683], ["H", "2a", 0.1336, 0.9331, 0.3649], ["H", "2a", 0.141, 0.2655, 0.4406], ["H", "2a", 0.1464, 0.4595, 0.2801], ["H", "2a", 0.1568, 0.3184, 0.7492], ["H", "2a", 0.2268, 0.0796, 0.2987], ["H", "2a", 0.2422, 0.4433, 0.8631], ["H", "2a", 0.2742, 0.0192, 0.8728], ["H", "2a", 0.2841, 0.0322, 0.6798], ["H", "2a", 0.2902, 0.8195, 0.9472], ["H", "2a", 0.3669, 0.5505, 0.6189], ["H", "2a", 0.4479, 0.1248, 0.1923], ["H", "2a", 0.4524, 0.6813, 0.2593], ["H", "2a", 0.4668, 0.1562, 0.8466], ["H", "2a", 0.4674, 0.5759, 0.9092], ["O", "2a", 0.3365, 0.469, 0.6633], ["O", "2a", 0.3539, 0.468, 0.1461], ["O", "2a", 0.4124, 0.334, 0.0673], ["Br", "2a", 0.4686, 0.865, 0.5789]]}}, "measured": ["Measured at an unlisted temperature: a = 8.620 Å, b = 6.637 Å, c = 11.717 Å and β = 105.43° (Robinson et al., Acta Crystallographica E, 2010; COD 2224658). The relaxed volume is 5.0% smaller. In the measured cell, the relaxed fractional coordinates put every atom but H within 0.09 Å of its measured place, and every H within 0.21 Å. A measured place of H is often rough, above all where it was found with X-rays, which hardly see H and put it too near the atom that it is bonded to."], "notes_on_the_results": {"notes": ["DFT reaches this structure both by itself and after a learned potential has taken the relaxation's first steps. No distortion of lower symmetry was looked for, except any that an order of spins or orbitals brings, so the crystal may be unstable against one.", "The strongest bonds, judged by their lengths, form separate C₁₄H₂₁O₃Br groups, and the shortest contact between those is H–H at 2.06 Å. Between atoms other than H it is C–O at 3.04 Å.", "No moments survive from a start with parallel spins.", "The band gap is indirect, from the zone-boundary point k = (0.5, 0, 0) to Γ. The least direct gap lies at the zone-boundary point k = (0.5, 0, 0). Here k is in the reciprocal axes of the conventional cell."]}, "run_times": {"relaxation_and_ground_state": ["The learned potential PET-MAD, first guess at the structure, which DFT may not use (78 atoms): 55 s on 4 vCPUs (AMD EPYC).", "r²SCAN+rVV10 single point, 2 runs (78 atoms, 18 k-points, spin-polarised): 32 to 43 s each on 16 vCPUs (Intel Xeon).", "r²SCAN+rVV10 relaxation, 3 runs (78 atoms): from 18 s (72 k-points, 2 steps) to 55 s (18 k-points, 10 steps) on 16 vCPUs, summing to 1.9 min.", "r²SCAN+rVV10 single point with band energies, 3 runs (78 atoms, 18 k-points): from 20 s (bands at 10 k-points) to 56 s (bands at 56 k-points) on 16 vCPUs, summing to 1.8 min.", "Together these used 83 vCPU-minutes."]}}